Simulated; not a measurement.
{"what": "The least recoil energy that knocks H off a surface, as in sputtering and in the ion step of plasma atomic layer etching", "surface": "bare Mo(110), then modified (added H: 18 in the cell, or 21.5 per nm²)", "kick": "It's given to the H atom, along the outward normal.", "series": "Other records change the material, its ending, the modifier, its coverage, the kicked atoms or the angle.", "method": "Born–Oppenheimer molecular dynamics in plane-wave PAW DFT, with r²SCAN in VASP, a cutoff of 400 eV and no dipole correction. It has a shifted 2×2 mesh, Gaussian smearing of 0.2 eV, whose free energy it follows, and the PAW files H and Mo.", "search": "The kicked atoms are given one common velocity, and the rest start still, at 0 K. Velocity Verlet moves them on VASP's forces, with no thermostat and a time step that keeps each move under about 0.1 Å. As bonds stretch, the electrons are solved again from spin-polarised starts, and a lower state is taken. A trial near the threshold then goes back to about where that state became the lower. The energy that it still gains is added to the outward motion of the kicked atoms and their ligands. A trial ends once the leading atom has turned back, or has come clear, with whatever it carries, by 2.5 Å more than the covalent radii's sum and at least 4 Å, or by 0.8 Å less once it's over the whole slab and pulled by under 0.2 eV/Å. One that does neither in 1.6 ps or 700 steps, or that nears the slab's next image, counts as not leaving. One that is clear counts as leaving if it has energy to spare. That is its kinetic energy along the normal, less the binding that remains and the numerical drift of the total energy, of which a hot molecule, or one with atoms that weren't kicked, is charged only its rise's share. The binding comes from the slab and the fragment calculated apart, each neutral and as it stands. Kicks are tried until one that takes it off and one that doesn't lie within 6%. That assumes that a stronger kick never does less, which can fail where the atom runs into others or can take them with it. Where that seemed likely, a weaker kick was tried too.", "limits": "This is one site and one direction, and counts only the first flight. What leaves is taken to be neutral, and the electrons stay in their lowest state that was found. Their total spin is free to change, which a real flight may be too quick for, and would then cost more. There are no vibrations, which would spread the threshold, and no spin–orbit coupling, which would lower it for a heavy open-shell atom. It isn't the ion energy at which sputtering begins, since an ion passes on only part of its energy, and that has to be turned outwards.", "check_against_measurements": "Three thresholds in r²SCAN were checked against electron-beam damage. A threshold's largest part is the energy to free an atom, which was checked by 24 elements' cohesive energies, without zero-point or spin–orbit terms. In r²SCAN those are a mean of 0.36 eV (6%) off, and the differences between elements 0.51 eV (25%), of which 94% have the right sign. The three thresholds meet the marks that were set beforehand, but those differences miss theirs, of 20%, so a comparison between elemental solids is rough. Its bonds to other elements weren't checked.", "slab": "Mo₆₀H₁₈, over 84 Å². The slab was cut from the bulk crystal, with 5 atomic layers. The lowest 2 are held at the bulk's places. The modified layer is the lowest, in r²SCAN+rVV10 in our DFT code, of those that learned potentials proposed after 24,736 trial structures. A plasma leaves a layer that is less ordered, and often thicker. Its lattice is r²SCAN+rVV10's, from our DFT code. Its free atoms were relaxed in r²SCAN in VASP, to a largest force of 0.03 eV/Å.", "threshold_in_r²SCAN": {"eV": 2.66, "between_eV": [2.586, 2.728], "found": "as the middle of those two kicks, to within 2.7%", "the_H_leaves_just_above_it_as": "H", "ratio_to_the_frozen_removal_energy": 1.01}, "the_kicked_atoms": {"about": "In r²SCAN, before the kick. Bonds are judged by distance, up to 1.25 times the covalent radii's sum, but none is counted between a compound's cations, and only one for an H on a non-metal. Bader's charges scatter by about 0.1 e between like atoms.", "kicked_mass_Da": 1.0, "depth_of_the_H_under_the_highest_atom_Å": 0.0, "bonds_to_the_rest_Å": {"H–Mo": [1.85, 1.9]}, "Bader_charges_e": {"the_kicked_H": -0.31, "mean_of_the_atoms_that_hold_it": {"Mo": 0.48}}}, "frozen_removal_energy": {"about": "The energy to take the kicked atoms far away with every atom frozen, theirs and the slab's, as single points on the r²SCAN structure. The slab and the free atoms are each neutral, and each the lowest that a few starting spins led to. The other methods start from r²SCAN's electronic states, and only rVV10 has long-range dispersion. Nothing relaxes, so it's more than a desorption energy.", "eV": {"r²SCAN": 2.63, "r²SCAN+rVV10": 2.68, "PBEsol": 2.79, "RPBE": 2.42}, "the_methods": "agree that it costs energy", "spread_eV": 0.38, "spread_%_of_r²SCAN's": 14.3, "moments_in_r²SCAN_μB": {"free H": 1, "the slab that is left": 0.0}}, "trials_in_r²SCAN": [{"kick_eV": 2.586, "outcome": "the H turned back", "after_fs": 76, "steps_calculated": 55, "highest_rise_Å": 2.5, "gained_by_changes_of_spin_state_eV": 0.01, "drift_of_the_total_energy_%_of_the_kick": -0.1}, {"kick_eV": 2.728, "outcome": "H leaves", "after_fs": 30, "steps_calculated": 32, "highest_rise_Å": 2.75, "kinetic_energy_along_the_normal_eV": 0.12, "binding_that_remains_eV": 0.03, "spare_eV": 0.09, "gained_by_changes_of_spin_state_eV": 0.01, "drift_of_the_total_energy_%_of_the_kick": 0.0}, {"kick_eV": 3.986, "outcome": "H leaves", "after_fs": 12, "steps_calculated": 28, "highest_rise_Å": 2.49, "kinetic_energy_along_the_normal_eV": 1.39, "binding_that_remains_eV": 0.05, "spare_eV": 1.34, "gained_by_changes_of_spin_state_eV": 0.02, "drift_of_the_total_energy_%_of_the_kick": -0.1}], "the_slowest_flight_that_left": {"about": "In r²SCAN, after the kick of 2.728 eV. The rise, the kinetic energy and the pull are along the normal, for the centre of mass of the kicked atoms with any ligands that hung on them, less any that have broken away. Their moment is that within the PAW spheres, which hold only part of it.", "columns": ["fs", "rise_Å", "kinetic_energy_eV", "the_cell's_potential_energy_eV", "pull_back_eV_per_Å", "moment_μB"], "rows": [[2.45, 0.53, 2.09, 0.64, 1.94, 0.0], [5.54, 1.06, 1.03, 1.69, 1.92, 0.0], [10.3, 1.57, 0.38, 2.31, 0.65, 0.31], [17.54, 2.08, 0.19, 2.46, 0.2, 0.36], [25.28, 2.5, 0.13, 2.5, 0.08, 0.38]], "hardest_pull_eV_per_Å": 2.08, "at_a_rise_of_Å": 0.8, "as_H_comes_clear": {"angle_from_the_normal_deg": 20, "kinetic_energy_of_its_sideways_motion_eV": 0.02, "kinetic_energy_of_the_slab_eV": 0.1, "largest_move_of_an_atom_of_the_slab_Å": 0.35}}, "least_energy_of_a_particle_that_could_give_the_kick": {"about": "By the kinematics of one elastic head-on collision, from the r²SCAN threshold. They hold only for one direct hit from behind the atom, as by an electron that has crossed a thin foil, and aren't thresholds for a plasma's ions.", "an_ion_eV": {"He": 4.13, "Ne": 14.7, "Ar": 27.7, "Kr": 56.6, "Xe": 87.9}, "an_electron_keV": 1.22}, "tests_of_the_method": {"The frozen removal energy in r²SCAN on a shifted 4×4 mesh": {"eV": 2.67, "difference_eV": 0.04, "difference_%": 1.3}}, "structure": {"about": "In Å, with atoms counted from 0.", "cell": [[10.428, 0.0, 0.0], [-3.792, 8.044, 0.0], [0.0, 0.0, 24.2]], "symbols": ["Mo", "Mo", "Mo", "Mo", "Mo", "Mo", "Mo", "Mo", "Mo", "Mo", "Mo", "Mo", "Mo", "Mo", "Mo", "Mo", "Mo", "Mo", "Mo", "Mo", "Mo", "Mo", "Mo", "Mo", "Mo", "Mo", "Mo", "Mo", "Mo", "Mo", "Mo", "Mo", "Mo", "Mo", "Mo", "Mo", "H", "H", "H", "H", "H", "H", "Mo", "Mo", "Mo", "Mo", "Mo", "Mo", "Mo", "Mo", "Mo", "Mo", "Mo", "Mo", "H", "H", "H", "H", "H", "H", "Mo", "Mo", "Mo", "Mo", "Mo", "Mo", "Mo", "Mo", "Mo", "Mo", "Mo", "Mo", "H", "H", "H", "H", "H", "H"], "positions": [[-0.474, 4.692, 2.0], [0.0, 7.373, 2.0], [1.422, 0.67, 2.0], [1.896, 3.352, 2.0], [2.37, 6.033, 2.0], [4.266, 2.011, 2.0], [4.74, 4.692, 2.0], [5.214, 7.373, 2.0], [6.636, 0.67, 2.0], [7.11, 3.352, 2.0], [-2.844, 6.033, 2.0], [-0.948, 2.011, 2.0], [0.948, 5.362, 4.223], [5.214, 0.0, 4.223], [2.844, 1.341, 4.223], [3.318, 4.022, 4.223], [3.792, 6.703, 4.223], [5.688, 2.681, 4.223], [6.162, 5.362, 4.223], [0.0, 0.0, 4.223], [8.058, 1.341, 4.223], [-1.896, 4.022, 4.223], [-1.422, 6.703, 4.223], [0.474, 2.681, 4.223], [2.37, 6.033, 6.455], [6.636, 0.67, 6.433], [4.266, 2.011, 6.456], [4.74, 4.692, 6.459], [3.774, 6.745, 8.675], [8.06, 1.343, 8.695], [5.706, 2.64, 8.675], [6.159, 5.36, 8.695], [4.741, 4.693, 10.722], [-1.423, -0.67, 10.901], [6.637, 0.671, 11.042], [-3.319, 3.351, 10.909], [5.416, 3.261, 11.802], [8.069, 0.237, 12.215], [2.477, 4.73, 12.215], [6.052, -0.708, 12.213], [4.062, 6.123, 11.802], [5.2, 1.103, 12.213], [7.11, 3.352, 6.455], [11.376, -2.011, 6.433], [9.006, -0.67, 6.456], [9.48, 2.011, 6.459], [8.513, 4.063, 8.675], [12.8, -1.338, 8.695], [10.446, -0.041, 8.675], [10.899, 2.679, 8.695], [9.48, 2.011, 10.722], [3.317, -3.352, 10.901], [11.377, -2.01, 11.042], [1.421, 0.67, 10.909], [10.156, 0.58, 11.802], [12.809, -2.444, 12.215], [7.217, 2.049, 12.215], [10.792, -3.389, 12.213], [8.802, 3.442, 11.802], [9.94, -1.579, 12.213], [8.058, 8.714, 6.455], [12.324, 3.352, 6.433], [9.954, 4.692, 6.456], [10.428, 7.374, 6.459], [9.461, 9.426, 8.675], [13.748, 4.025, 8.695], [11.394, 5.321, 8.675], [11.847, 8.041, 8.695], [10.428, 7.374, 10.722], [4.265, 2.011, 10.901], [12.325, 3.352, 11.042], [2.369, 6.032, 10.909], [11.104, 5.942, 11.802], [13.757, 2.918, 12.215], [8.165, 7.411, 12.215], [11.74, 1.973, 12.213], [9.75, 8.804, 11.802], [10.888, 3.784, 12.213]], "held_atoms": [0, 1, 2, 3, 4, 5, 6, 7, 8, 9, 10, 11, 12, 13, 14, 15, 16, 17, 18, 19, 20, 21, 22, 23], "kicked_atoms": [37], "direction_of_the_kick": [0, 0, 1], "moves_of_over_0.2_Å_by_the_end_of_the_trial_at_2.728_eV": {"H 37": [-0.03, -0.45, 2.75], "H 39": [0.29, -0.01, 0.08], "H 54": [-0.2, 0.09, 0.17], "H 56": [0.3, -0.16, -0.07]}}, "run_times": ["r²SCAN relaxation in VASP (78 atoms): 882 s on 32 vCPUs (AMD EPYC).", "single point in VASP (r²SCAN), 6 runs (77 to 78 atoms): 257 to 1,084 s each on 32 vCPUs (AMD EPYC, Intel Xeon).", "single points of a free atom or molecule in VASP, in several spin states (r²SCAN) (1 atoms): 19 s on 16 vCPUs (Intel Xeon).", "a leg of a r²SCAN trajectory in VASP, 4 runs (78 atoms): 3,659 to 4,615 s each on 32 vCPUs (AMD EPYC, Intel Xeon).", "single points in VASP (r²SCAN, r²SCAN+rVV10, PBEsol, RPBE), 2 runs (77 to 78 atoms): 298 to 555 s each on 32 vCPUs (AMD EPYC, Intel Xeon).", "single points of a free atom or molecule in VASP, in several spin states (r²SCAN, r²SCAN+rVV10, PBEsol, RPBE) (1 atoms): 44 s on 16 vCPUs (Intel Xeon).", "r²SCAN single point in VASP, with Bader's charges by critic2 (78 atoms): 166 s on 32 vCPUs (AMD EPYC)."]}